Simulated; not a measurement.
{"formula": "CsKMo3O10", "space_group": "P-1", "property": "Bader charges", "method": {"name": "r²SCAN, with Bader's analysis of the density", "program": "our DFT code", "known_error": "In our tests on over 100 crystals, our DFT code's and VASP's mean charges of an element differed by 0.01 e in the median, and by about 0.3 e at most, in perchlorates, where our DFT code's match a calculation with all the electrons."}, "notes": ["Sites are numbered by element in the order of the structure's list, and are given only where an element's atoms differ by 0.05 e or more.", "A Bader charge is not an oxidation state: in a salt it's usually smaller, and in an alloy it also counts how the atoms share the space.", "Our own script averages the atoms' charges, and gives any maximum of the density on a bond between two like atoms of a non-metal or metalloid to those atoms.", "The remaining notes are on the crystal's structure and ground state.", "In a wide-gap oxide of Ti, V, Nb, Ta, Mo or W, the gap in r²SCAN is typically 0 to 15% below the measured edge of absorption, by our tests."], "values": {"mean_charges_e": {"Cs": 0.92, "K": 0.9, "Mo": 2.77, "O": -1.01}, "charges_of_unlike_sites_e": {"O1": -0.95, "O2": -1.17, "O3": -0.89, "O4": -0.9, "O5": -1.15, "O6": -0.96, "O7": -0.92, "O8": -1.08, "O9": -1.14, "O10": -0.96}, "mean_basin_volumes_Å3": {"Cs": 36.1, "K": 20.5, "Mo": 9.5, "O": 16.7}}, "structure": {"cell": {"a": 8.251, "b": 8.356, "c": 8.532, "alpha": 64.23, "beta": 86.19, "gamma": 74.15}, "sites": [["Cs", "2i", 0.1895, 0.2676, 0.4143], ["K", "2i", 0.3443, 0.526, 0.7756], ["Mo", "2i", 0.0509, 0.1988, 0.9623], ["Mo", "2i", 0.2723, 0.8342, 0.3072], ["Mo", "2i", 0.4656, 0.9317, 0.8574], ["O", "2i", 0.0857, 0.3769, 0.774], ["O", "2i", 0.0954, 0.8981, 0.1299], ["O", "2i", 0.0997, 0.6933, 0.9421], ["O", "2i", 0.1491, 0.8517, 0.4715], ["O", "2i", 0.2389, 0.1246, 0.1115], ["O", "2i", 0.2506, 0.0317, 0.814], ["O", "2i", 0.3442, 0.6, 0.372], ["O", "2i", 0.4536, 0.9065, 0.3594], ["O", "2i", 0.4805, 0.843, 0.0964], ["O", "2i", 0.491, 0.269, 0.1692]], "relaxed_in": "r²SCAN", "starting_structure": "a measured one from the Crystallography Open Database"}, "ground_state": {"method": "r²SCAN", "program": "our DFT code", "energy_above_hull_meV_per_atom": 0, "magnetic_order": "none"}, "run_times": {"this_property": ["Our DFT code, r²SCAN single point with Bader charges (30 atoms, 80 k-points): 30 s on 16 vCPUs (AMD EPYC)."]}}